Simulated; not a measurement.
{"formula": "Ba4Ge3S9Cl2", "space_group": "P6_3", "property": "relaxed structure and ground state", "method": {"name": "vdW-DF3-opt2", "program": "VASP 6.6.1", "in_general": "The crystal is relaxed with density functional theory in VASP, a plane-wave PAW code, using vdW-DF3-opt2, a nonlocal van der Waals functional, with spin. DFT starts from a learned potential's guess (PET-MAD or PET-OMat) where that lies near the starting structure, and from the starting structure too where the guess goes far. A few collinear magnetic orders are tried wherever a moment survives, and the relaxation keeps the starting symmetry unless such an order lowers it. All this is at 0 K, for perfectly ordered crystals, without zero-point energy, spin–orbit coupling or a Hubbard U. VASP gives the energies, forces and stresses, and our own optimiser moves the atoms and the cell, with the stress corrected for the finite cutoff."}, "structure": {"cell": {"a": 9.759, "c": 12.009}, "sites": [["Ba", "2b", "1/3", "2/3", 0], ["Ba", "6c", 0.0748, 0.3291, 0.684], ["Ge", "6c", 0.1137, 0.4442, 0.3531], ["S", "6c", 0.074, 0.7584, 0.9405], ["S", "6c", 0.0842, 0.4231, 0.1722], ["S", "6c", 0.1118, 0.6634, 0.4184], ["Cl", "2a", 0, 0, 0.2219], ["Cl", "2b", "1/3", "2/3", 0.741]], "relaxed_in": "vdW-DF3-opt2", "starting_structure": "a measured one from the Crystallography Open Database", "before_relaxation": {"space_group": "P6_3", "cell": {"a": 9.82, "c": 12.054}, "sites": [["Ba", "2b", "1/3", "2/3", 0], ["Ba", "6c", 0.0785, 0.329, 0.6831], ["Ge", "6c", 0.1159, 0.4481, 0.3511], ["S", "6c", 0.0699, 0.7499, 0.9385], ["S", "6c", 0.0866, 0.4256, 0.173], ["S", "6c", 0.1166, 0.6652, 0.4149], ["Cl", "2a", 0, 0, 0.2071], ["Cl", "2b", "1/3", "2/3", 0.7396]]}}, "values": {"volume_Å3_per_atom": 27.51, "density_g_per_cm3": 3.78, "formation_energy_eV_per_atom": -1.487, "band_gap_eV": 2.38, "least_direct_gap_eV": 2.41, "magnetic_order": "none"}, "measured": ["Measured at an unlisted temperature: a = 9.820 Å and c = 12.054 Å (Liu et al., Dalton Transactions, 2017; COD 7041862). The relaxed volume is 1.6% smaller. In the measured cell, the relaxed fractional coordinates put every atom within 0.16 Å of its measured place."], "notes_on_the_results": {"notes": ["Relaxed Ba₄Ge₃S₉Cl₂: space group P6_3, 36 atoms in the primitive cell, 27.51 Å³ per atom, 3.78 g/cm³", "Neighbours: Ba1 has 1 Cl at 3.11 Å and 6 S (3 at 3.16 and 3 at 3.17 Å) [3 more S at 4.03 Å]. Ba2 has 2 Cl at 2.95 and 3.06 Å and 7 S at 3.19 to 3.88 Å [1 more S at 4.45 Å]. Ge has 4 S (1 at 2.18, 1 at 2.19 and 2 at 2.29 Å) [GeS₄ tetrahedron, angles 102 to 115°]. S1 has 1 Ge at 2.18 Å and 3 Ba (1 at 3.16, 1 at 3.19 and 1 at 3.52 Å). S2 has 1 Ge at 2.19 Å and 4 Ba at 3.17 to 3.52 Å. S3 has 2 Ge at 2.29 Å (109° apart) and 2 Ba at 3.37 and 3.88 Å. Cl1 has 3 Ba at 2.95 Å. Cl2 has 4 Ba (3 at 3.06 and 1 at 3.11 Å). The shortest Ge–Ge distance is 3.74 Å and Ba–Ge 3.98 Å.", "Formation energy: −1.487 eV per atom, from bcc Ba (space group Im-3m), Ge (space group Fd-3m), orthorhombic S₈ (space group Fddd) and Cl₂ molecules.", "Magnetism: no moments survive from a start with parallel spins.", "Band gap (vdW-DF3-opt2): 2.38 eV, indirect, from K to Γ. The least direct gap is 2.41 eV, at Γ."]}, "run_times": {"this_calculation": ["The learned potential PET-MAD, first guess at the structure, which DFT may not use (36 atoms): 14 s on 4 vCPUs (AMD EPYC).", "VASP, vdW-DF3-opt2 single point, 2 runs (36 atoms): 3.0 min (2×2×2 k-mesh, spin-polarised, light settings) and 4.0 min (3×3×3 k-mesh) on 32 vCPUs (AMD EPYC).", "The learned potential PET-OMat, finite-difference Hessian to precondition DFT's relaxation (36 atoms): 13 s on 4 vCPUs (AMD EPYC).", "VASP, vdW-DF3-opt2 relaxation (36 atoms, 2×2×2 k-mesh, 4 steps): 9.5 min on 32 vCPUs (AMD EPYC).", "VASP, vdW-DF3-opt2 single point with band energies (36 atoms, 18 k-points, bands at 63 k-points): 19 min on 32 vCPUs (AMD EPYC).", "Together these used 19 vCPU-hours."]}}